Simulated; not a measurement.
{"formula": "La4BiAs2", "space_group": "Cmcm", "property": "magnetic moments under pressure", "method": {"name": "r²SCAN+rVV10, from cells of slightly less and more volume with the shape and atoms relaxed, at 0 K", "program": "dft", "known_error": "In our tests of r²SCAN on three strongly magnetic metals, the net moment's fall with pressure was within 12% of the measured one in two of them, but three times too small in YFe₂, and in 29 crystals whose d ln m/d ln V was 1 or more, another meta-GGA found no magnetic order in half, and typically differed by a factor of two in the rest."}, "notes": ["The values leave out spin–orbit coupling.", "The remaining notes are on the crystal's structure and ground state.", "r²SCAN+rVV10 can give a metal moments that are too large, or that the real one lacks, and can choose the wrong order."], "caution": "The crystal's structure or ground state is in some doubt; see the notes after the results.", "values": {"log_moment_slope_with_log_volume": 1.83, "hydrostatic_bulk_modulus_GPa": 57.2}, "structure": {"cell": {"a": 4.421, "b": 14.256, "c": 14.627}, "sites": [["La", "4a", 0, 0, 0], ["La", "4c", 0, 0.4391, 0.25], ["La", "8f", 0, 0.2676, 0.6178], ["Bi", "4c", 0, 0.1072, 0.25], ["As", "8f", 0, 0.3647, 0.0604]], "relaxed_in": "r²SCAN+rVV10", "starting_structure": "a calculated one from the Alexandria database"}, "ground_state": {"method": "r²SCAN+rVV10", "program": "dft", "energy_above_hull_meV_per_atom": 37, "magnetic_order": "ferromagnetic", "kind_of_order_is_decided_in_this_method": false}, "notes_on_the_results": {"notes": ["With 2% less and more volume (steps of 0.02 in ln V), and the shape and atoms relaxed, in the same magnetic order, the pressure changes by +1.18 and −1.10 GPa, which is a bulk modulus of 57.2 GPa. Each 1% of volume changes a by 0.29%, b by 0.33% and c by 0.38%.", "The integral of the spin density's size, which is 0.15 μB per atom, changes by −3.94% when squeezed and by +3.39% when stretched, so d ln m/d ln V is 1.83. The net moment changes by −0.043 and +0.037 μB per formula unit.", "The remaining notes are on the crystal's structure and ground state.", "The magnetic order is undecided, since a rougher run with opposed spins, which are slight within the atomic spheres, ended near or below parallel spins and wasn't followed up."]}, "run_times": {"this_property": ["r²SCAN+rVV10 relaxation in a fixed cell, 6 runs (14 atoms, 192 k-points, spin-polarised): from 63 s (1 step) to 2.8 min (4 steps) on 16 vCPUs, summing to 11 min."]}}